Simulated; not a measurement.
{"formula": "BaSrFe4O8", "space_group": "Imm2", "property": "effective masses", "method": {"name": "r²SCAN+U without spin–orbit coupling or phonons, as the bare bands' conductivity masses, averaged over each edge's carriers at 300 K", "program": "The DFT code and BoltzTraP2 26.3.1"}, "notes": ["A carrier's mass is the harmonic mean over directions.", "The distance to the next band is the least at one k-point, among the states within 0.1 eV of the edge.", "The moments are held in their order, which a real crystal may have lost at 300 K. Another order, even of nearly the same energy, can halve or double a heavy mass.", "Values are capped at 50 mₑ. A heavier mass is only rough, and the interpolation's noise can make it far too light.", "These masses can depend strongly on the U, and with the same U two codes differed by a quarter in one of our tests. Real carriers in such a crystal may hop as small polarons, which are left out.", "The remaining notes are on the crystal's structure and ground state.", "In our tests on oxides, the gap in r²SCAN with a U missed measured ones by 0.5 eV on average, and was about as often too wide as too narrow.", "r²SCAN+U can choose the wrong magnetic order, or give one to a crystal that really has none."], "caution": "Some of these results are doubtful; see the notes after them.", "structure": {"cell": {"a": 8.416, "b": 9.423, "c": 5.293}, "sites": [["Ba", "2a", 0, 0, 0], ["Sr", "2b", 0, 0.5, 0.4371], ["Fe", "8e", 0.211, 0.3331, 0.9635], ["O", "4c", 0.1977, 0, 0.588], ["O", "4d", 0, 0.3281, 0.0652], ["O", "8e", 0.215, 0.335, 0.6099]], "relaxed_in": "r²SCAN+U (U = 2.5 eV on Fe)", "starting_structure": "a calculated one from the Open Quantum Materials Database"}, "values": {"electron_mass_mₑ": 17, "electron_masses_by_direction_mₑ": {"along a": 12, "along c": 13, "along b": "over 50"}, "electron_density_of_states_mass_mₑ": 13, "effective_density_of_conduction_states_at_300_K_per_cm3": 1.1e+21, "distance_to_the_next_conduction_band_of_its_spin_eV": 0.0, "hole_mass_mₑ": 3.8, "hole_masses_by_direction_mₑ": {"along a": 2.3, "along b": 3.6, "along c": 12}, "hole_density_of_states_mass_mₑ": 3.8, "effective_density_of_valence_states_at_300_K_per_cm3": 1.9e+20, "distance_to_the_next_valence_band_of_its_spin_eV": 0.01}, "ground_state": {"method": "r²SCAN+U", "program": "dft", "energy_above_hull_meV_per_atom": 0, "magnetic_order": "antiferromagnetic"}, "notes_on_the_results": {"notes": ["Electrons: 12.1 mₑ along a, 13.1 along c and 51 along b, with a harmonic mean of 16.8. Their density-of-states mass, with all bands and valleys, is 12.7 mₑ. At the edge's own wavevector, the next band of its spin lies 0.05 eV higher. Among the states within 0.1 eV of the edge, that vertical distance falls to zero.", "The magnetic cell is twice as large as the crystal's primitive cell. That folds the bands, so the next band can be the same one, brought from another wavevector."], "on_the_method": {"known_error": "We have no test on magnets or on bands as narrow as its electrons' and holes', whose masses depend strongly on the functional and the U, and whose real carriers often hop as small polarons."}}, "run_times": {"this_property": ["r²SCAN+U single point with band energies, 5 runs (28 atoms, 90 k-points, spin-polarised): from 35 s (bands at 36 k-points) to 4.8 min (bands at 320 k-points) on 16 vCPUs (AMD EPYC), summing to 12 min.", "BoltzTraP2, band interpolation and Boltzmann transport (28 atoms, 44 bands, 251 irreducible k-points): 10 s on 4 vCPUs (Intel Xeon).", "Together these used 3.3 vCPU-hours."]}}